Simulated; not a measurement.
{"title": "Selective deposition: TaCl₅ [tantalum pentachloride] on a layer of the inhibitor SiMe₃(NMe₂) [(dimethylamino)trimethylsilane] on bare W(110)", "layer": {"each_molecule_binds_by": "SiMe₃(NMe₂) → SiC₅H₁₄N* + ½ H₂", "molecules_in_the_full_cell": 3, "molecules_per_nm2": 2.0, "note": "The layer is taken as given here, whether or not it would form and last at a process's temperature."}, "notation": "A star marks what is bound to the surface, and an inhibitor's group is written as its formula in square brackets.", "series": [{"series": "Selective deposition: TaCl₅ [tantalum pentachloride] on a layer of SiMe₃(NMe₂) [(dimethylamino)trimethylsilane] on each surface", "what_changes": "the surface"}, {"series": "Selective deposition: each precursor on a layer of SiMe₃(NMe₂) [(dimethylamino)trimethylsilane] on bare W(110)", "what_changes": "the precursor"}, {"series": "Selective deposition: TaCl₅ [tantalum pentachloride] on a layer of each inhibitor on bare W(110)", "what_changes": "the inhibitor"}], "method": {"slab": "The slab was cut from the bulk crystal, with 4 atomic layers. The lowest 2 are held at the bulk's places. Its pattern was then repeated in a wider cell. Learned potentials proposed the layer's packing. For this record DFT relaxed all but the 42 held atoms of the slab's 147 (W₈₄Si₃C₁₅H₄₂N₃), in a periodic cell of 12.94 by 12.94 Å at 118° (1.48 nm²) that is 27.5 Å high. Those atoms and that height are the full layer's.", "dft": "Plane-wave PAW DFT, with a cutoff of 510 eV (around which the plane waves fade out), a 2×2 mesh of k-points shifted from Γ by 0.5 and 0.5 of a step, Gaussian smearing of 0.2 eV and a dipole correction. Each gas is one molecule in a box, at the same cutoff. Structures were converged on r²SCAN+rVV10's own forces, to 0.05 eV/Å, or at worst 0.1, unless a doubt says otherwise, by our optimiser, in which a learned potential only chooses the next point. Each energy is then a single point with a search for lower electronic states, magnetic ones included. The values in optB88-vdW and rev-vdW-DF2 are such single points on r²SCAN+rVV10's structures, and not those methods' own minima or saddles.", "search": "The structures were proposed by the potential PET-MAD (PET-MAD-S 1.6, learned from r²SCAN without spin), with D3(BJ) added. For binding, the whole precursor was dropped on the layer from up to 32 starts, and the lowest were briefly annealed with the layer. A reaction's own start counts as bound too, unless the potential's way in to it has a hump that would hinder it. A lower start behind such a hump is noted, or listed as a reaction if it binds by over 1.8 eV. Each search's energies count from the lowest, in DFT, of a few forms of the layer alone, among them any lower one that it had itself made. These reactions were searched, unless a note says otherwise: the sort that is fastest on the clean face and up to two others, at the roomiest places that the layer leaves, and the likeliest of a few sorts of attack on the inhibitor. For each, the precursor was lowered into the layer from up to 32 starts, held with its bonds half made, and annealed. The lowest structures were climbed to saddles, or scanned along those bonds. Where the top was low, the precursor was also drawn back out by stages, to look for a higher point on its way in. DFT then converged the best path's top and its products, but didn't follow the path between them. A saddle has a negative curvature in DFT along the reacting bonds, and may have soft unstable motions besides. Where none was reached, the top is a structure that springs held, without the springs' energy, which can lie above or below the true saddle. Where the way in has a top too, the values are for the one whose free energy at 500 K is estimated to be higher, and each rate takes whichever is higher by its own method and temperature. A second learned potential also annealed some of the best structures, and its structure is used where DFT found that clearly lower. A lower pose or path, or another reaction altogether, may exist.", "warnings": "The optimiser's points go through the program's interface for dynamics, which can warn of a trajectory's energy whenever the search jumps to an unrelated structure. A real change of electronic state at a given structure shows against its single point, and is then listed as a doubt.", "states": "All of these are r²SCAN+rVV10's, unless a key names another method. An atom's number is its place in the cell, and a bonded neighbour is any atom within about 1.3 times the sum of the covalent radii, which at a saddle can be a mere contact. Energies count from the surface before the step, with any arriving gas far away. Atoms' moments are Hirshfeld's. The dipole is the whole cell's, and is positive where its positive end is on top. The room above a site is the mean distance to the inhibitors' nearest heavy atom from points 1.5, 3 and 4.5 Å above it, each counted up to 6 Å. Positions are those of the precursor and the atoms that hold it, with the vacuum along +z.", "rates": "Rates are by transition-state theory, from each named method's energies on r²SCAN+rVV10's structures, with a value for each temperature. The spread is the range of the methods' logarithms. rev-vdW-DF2 and optB88-vdW are close kin, so their agreement shows little. Gases are ideal, with their translation, rigid rotation, symmetry number and spin. Vibrations from the clean face are r²SCAN+rVV10's harmonic ones for the same sort of state without the inhibitor, so they leave out any entropy that crowding takes. Estimated vibrations come from a rule of ours, which turns a gas's rigid motions into soft vibrations and is fitted to calculated ones, so their prefactors are only typical ones. On 919 calculated states, most of them outside that fit, it misses the free energy's thermal part by 12% on average (about 13-fold in a rate at 280 °C), and by far more with bulky ligands, so it's shifted to match a like calculated state where there is one. Every site is taken to cover 0.2 nm², to match the calculated one, to ignore its neighbours and to trap each molecule that strikes it while it's empty. Desorption follows from that by detailed balance. “At once” marks a constant over kT/h, about 10¹³ s⁻¹, where this theory fails and no spread is given. A reaction's rate is how fast an unreacted site is converted for good, if that were its only reaction. A product can fall back until its by-product leaves, or until a further step uses it up, which is assumed to take a second. Only the time that a site spends unreacted is counted, unless a reaction's note says otherwise, so a rate can exceed that step's. The rate includes the wait for a molecule, so it can't exceed the collisions, and methods that all reach that limit may still differ on the barrier. Tunnelling, other conformers and a weakly bound molecule's free gliding are left out, so the spread isn't the whole error. These are single steps on an ideal face, and not rates of growth."}, "known_errors": ["This method's transition states missed our check against measurements: r²SCAN+rVV10 put 18 of 19, mostly of small molecules on silicon and metals, lower against the gas than experiments do, and was off by 0.38 eV on average (76% of their mean size, or 3.7 decades in a rate at 250 °C), and rev-vdW-DF2 by 0.30 eV (59%). A second check judged r²SCAN+rVV10's mean errors by pass marks that we fixed beforehand. Its measurements are mostly of small molecules, and its desorptions mostly of weakly bound ones, near 200 K. The 55 free-energy barriers to desorption from metals were 22% off, mostly too high, which passes, but is no better than guessing one value for all (rev-vdW-DF2 was 30% off, mostly too low, and misses). Without Au and Ag r²SCAN+rVV10's error is 32%, which would miss. The 31 on bare oxides and graphite were 18% off, which passes (rev-vdW-DF2 was 29% off, and misses). The 20 prefactors of desorption were 1.5 decades off, mostly too high, which only just passes, but is no better than guessing one value for all. The 16 free-energy barriers to a first reaction on metals were 26% off, mostly too low, which misses (rev-vdW-DF2 was 26% off, mostly too low, and misses). The 14 free-energy barriers to a layer's decomposition on metals were 51% off, mostly too high, which misses, and is no better than guessing one value for all (rev-vdW-DF2 was 50% off, and misses). The worst was four times too high, in a perfect layer that left its fragments no free site, and 3 more layers gave no value. The 10 chances that a precursor reacts at a collision were 4.2 decades off, too high in 8, which misses, and is no better than guessing one value for all (rev-vdW-DF2 was 4.0 decades off, too high in 8, and misses). About half of those references are our estimates from the dose that saturates a face, whereas the calculation is for its best site. The 12 chances that H₂ or CH₄ reacts at a collision with a metal were 1.6 decades off, too high in 12, which passes (rev-vdW-DF2 was 1.0 decades off, too high in 10, and passes). The 43 full layers' densities were 27% off, which misses. On metals the outcome was right for 42 of 43 molecules that react on heating, and 18 of 27 that leave whole, which misses. Another 5 of its slowest cases hadn't ended. No rate was checked for a precursor of Mo, Ru or Hf, on a native oxide, or for any precursor on a layer.", "The layer is one packing in a small periodic cell, on an ideal slab, and a missing molecule repeats in every cell. A real layer has a range of gaps, and boundaries and dirt, and can spread aside to make room. A co-reactant can also change it, as by hydrolysing a silane's remaining ligands. So these numbers don't say whether a real film grows. No barrier in a layer has been checked against a measurement.", "Forty cases on layers were searched again, from another seed and with twice the effort. In r²SCAN+rVV10, 76 bound states moved by 0.06 eV on average (5% of the binding), and three were lower by 0.2 to 0.9 eV. 126 reactions' tops moved by 0.15 eV (13% of their mean distance from the gas's level): 12 were lower by 0.2 to 1.3 eV, and 14 higher by 0.2 to 1.0. So the fastest rate at 250 °C moved over a hundredfold on 17 of 75 faces. Both searches share their potentials and their rules for sites, and can miss the same path.", "Outside the rates, energies are electronic ones, extrapolated to no smearing, with no zero-point, thermal or entropy terms and no spin–orbit coupling. They hold for this slab and coverage, and the slab's size wasn't varied for this case.", "These are calculated steps on ideal slabs, and no forecast of whether or where a film grows, even where the methods agree. A rule that we built on such steps called 22 of 50 published cases of selective deposition rightly (44%), where always saying “no selectivity” gets 25."], "on_the_full_layer": {"the_layer_alone": {"room_above_the_roomiest_site_Å": 2.4, "work_function_eV": 2.84, "dipole_e_Å": 1.8}, "binding": {"value": {"quantity": "adsorption energy of the whole precursor, which is negative where it binds", "eV": {"r²SCAN+rVV10": -0.92, "optB88-vdW": -0.83, "rev-vdW-DF2": -0.59}, "agreement": "The slab's 3 methods with dispersion agree on the sign, and span 0.33 eV, or 36% of r²SCAN+rVV10's value."}, "held_by": "bonding of its Cl to the face's W", "shortest_distances_Å": {"its Cl to the face's W": 2.57}, "height_of_its_Ta_above_the_undisturbed_layer's_highest_heavy_atom_Å": 0.0, "bader_charge_of_the_bound_molecule_e": -0.87, "notes_on_the_results": {"doubts": ["The whole precursor binds more strongly once it has entered between the inhibitors, which is listed as a reaction."]}}, "reactions": [{"sort": "a reaction in which its Ta–Cl bond parts", "equation": "TaCl₅ → TaCl₄* + Cl*"}, {"sort": "scission of its Ta–Cl bond", "equation": "TaCl₅ → TaCl₄* + Cl*"}, {"sort": "an attack at the N that anchors the inhibitor, with a ligand going to the face's W", "equation": "[C₅H₁₄NSi]* + TaCl₅ → Cl* + [C₅H₁₄NSi]TaCl₄*", "outcome": "DFT converged a saddle. On the way in between the inhibitors, the potential found no hump that lay above both its own top of the reaction and a level 1.1 eV under the gas.", "doubts": ["Some of these results are doubtful; see the notes after them."], "values": [{"quantity": "energy of the saddle, from the layer and the gas apart", "eV": {"r²SCAN+rVV10": -0.15, "optB88-vdW": -0.01, "rev-vdW-DF2": 0.17}, "agreement": "The slab's 3 methods with dispersion disagree on the sign, and span 0.32 eV, or 213% of r²SCAN+rVV10's value."}, {"quantity": "barrier, from the bound precursor to the saddle", "eV": {"r²SCAN+rVV10": 0.76, "optB88-vdW": 0.82, "rev-vdW-DF2": 0.76}, "agreement": "The slab's 3 methods with dispersion span 0.06 eV, or 8% of r²SCAN+rVV10's value."}, {"quantity": "reaction energy with all the products on the surface, from the layer and the gas apart", "eV": {"r²SCAN+rVV10": -2.01, "optB88-vdW": -1.79, "rev-vdW-DF2": -1.63}, "agreement": "The slab's 3 methods with dispersion agree on the sign, and span 0.38 eV, or 19% of r²SCAN+rVV10's value."}], "states": [{"state": "the reaction's top", "energy_eV": -0.15, "lengths_Å": {"Ta148–N98": 3.02, "Ta148–Cl149": 2.71, "Cl149–W65": 2.74}, "height_of_its_Ta_above_the_undisturbed_layer's_highest_heavy_atom_Å": -0.2, "bonded_neighbours_Å": {"W65": "10 W at 2.68 to 3.15, Cl149 2.74", "N98": "C99 1.44, C97 1.47, Si85 1.79", "Ta148": "Cl151 2.29, Cl150 2.29, Cl153 2.31, Cl152 2.36, Cl149 2.71, C99 2.79", "Cl149": "W82 2.60, W66 2.73, W65 2.74, Ta148 2.71"}, "bader_charges_e": {"W65": 0.07, "N98": -1.45, "Ta148": 2.24, "Cl149": -0.71}, "moments_muB": {"cell": 0.82, "W65": 0.01, "N98": -0.01, "Ta148": 0.69, "Cl149": 0.01}, "work_function_eV": 3.86, "dipole_e_Å": 0.98}, {"state": "the products on the surface", "energy_eV": -2.01, "lengths_Å": {"Ta148–N98": 2.34, "Ta148–Cl149": 3.4, "Cl149–W65": 2.6}, "height_of_its_Ta_above_the_undisturbed_layer's_highest_heavy_atom_Å": -0.1, "bonded_neighbours_Å": {"W65": "Cl149 2.60, 10 W at 2.67 to 3.16", "N98": "C99 1.45, C97 1.49, Si85 1.81, Ta148 2.34", "Ta148": "C99 2.14, Cl150 2.31, Cl153 2.32, Cl152 2.36, Cl151 2.36, N98 2.34", "Cl149": "W82 2.49, W65 2.60, W66 2.60"}, "bader_charges_e": {"W65": 0.1, "N98": -1.48, "Ta148": 2.41, "Cl149": -0.67}, "work_function_eV": 3.93, "dipole_e_Å": 0.92}], "notes_on_the_results": {"doubts": ["Its saddle wasn't followed down to the reactants and the products.", "The single point of the reaction's top lies 0.12 eV below the run that made its structure, so the two are probably in different electronic states.", "Bonds that the equation doesn't show have changed in the products on the surface (C99–H105 parted), and its energy includes that."]}}, {"sort": "the whole precursor's entry between the inhibitors, to bind there", "equation": "TaCl₅ → TaCl₅*, between the inhibitors"}], "rates": {"celsius": [250, 400, 550], "gas_pressure_Pa": 10, "log10_collisions_with_a_site_per_second": [4.1, 4.0, 4.0], "the_whole_molecule": {"vibrations": "estimated", "entropy_of_adsorption_J_per_mol_K_at_400_C_and_1_bar": -192, "desorption": {"log10_prefactor_per_second_at_400_C": 17.8, "arrhenius_activation_energy_eV_at_400_C": {"r²SCAN+rVV10": 0.78, "optB88-vdW": 0.69}, "log10_rate_constant_per_second": {"r²SCAN+rVV10": [10.3, 12.0, 13.1], "rev-vdW-DF2": ["at once", "at once", "at once"], "optB88-vdW": [11.2, 12.7, "at once"]}}, "log10_share_of_sites_taken_if_it_did_not_react": {"r²SCAN+rVV10": [-6.2, -8.0, -9.1], "rev-vdW-DF2": [-9.4, -10.4, -11.1], "optB88-vdW": [-7.1, -8.6, -9.6], "spread": [3.2, 2.4, 2.0]}}, "reactions": [{"equation": "TaCl₅ → TaCl₄* + Cl*"}, {"equation": "TaCl₅ → TaCl₄* + Cl*"}, {"equation": "[C₅H₁₄NSi]* + TaCl₅ → Cl* + [C₅H₁₄NSi]TaCl₄*, where the inhibitor's group is in square brackets", "note": "By r²SCAN+rVV10 at 550 °C its product mostly falls back, so its rate rests on the assumed further step, and would be higher if that is quicker.", "vibrations": "estimated", "over_its_transition_state_from_the_bound_molecule": {"log10_prefactor_per_second_at_400_C": 13.2, "log10_rate_constant_per_second": {"r²SCAN+rVV10": [5.8, 7.5, 8.5], "rev-vdW-DF2": [5.8, 7.5, 8.5], "optB88-vdW": [5.3, 7.0, 8.2], "spread": [0.5, 0.5, 0.3]}}, "log10_rate_per_site_per_second_if_it_were_the_only_reaction": {"r²SCAN+rVV10": [-0.4, -0.6, -2.1], "rev-vdW-DF2": [-3.5, -3.1, -4.5], "optB88-vdW": [-1.8, -1.7, -3.5], "spread": [3.1, 2.5, 2.4]}}, {"equation": "TaCl₅ → TaCl₅*, between the inhibitors"}]}}, "on_the_layer_with_one_molecule_missing": {"the_layer_alone": {"room_above_the_roomiest_site_Å": 4.3, "work_function_eV": 3.26, "dipole_e_Å": 1.46}, "binding": {"value": {"quantity": "adsorption energy of the whole precursor, which is negative where it binds", "eV": {"r²SCAN+rVV10": -5.15, "optB88-vdW": -4.62, "rev-vdW-DF2": -4.65}, "agreement": "The slab's 3 methods with dispersion agree on the sign, and span 0.53 eV, or 10% of r²SCAN+rVV10's value."}, "held_by": "bonding of its Ta to the face's W and bonding of its Cl to the face's W", "shortest_distances_Å": {"its Cl to the face's W": 2.48, "its Ta to the face's W": 2.69}, "height_of_its_Ta_above_the_undisturbed_layer's_highest_heavy_atom_Å": -2.6, "bader_charge_of_the_bound_molecule_e": -1.55}, "reactions": [{"sort": "a reaction in which its Ta–Cl bond parts", "equation": "TaCl₅ → TaCl₄* + Cl*", "outcome": "DFT converged a saddle, which in the learned potential leads from the whole precursor to the products. On the way in between the inhibitors, the potential found no hump that lay above both its own top of the reaction and a level 1.1 eV under the gas.", "values": [{"quantity": "energy of the saddle, from the layer and the gas apart", "eV": {"r²SCAN+rVV10": -4.27, "optB88-vdW": -3.81, "rev-vdW-DF2": -3.82}, "agreement": "The slab's 3 methods with dispersion agree on the sign, and span 0.46 eV, or 11% of r²SCAN+rVV10's value."}, {"quantity": "barrier, from the bound precursor to the saddle", "eV": {"r²SCAN+rVV10": 0.88, "optB88-vdW": 0.81, "rev-vdW-DF2": 0.83}, "agreement": "The slab's 3 methods with dispersion span 0.07 eV, or 8% of r²SCAN+rVV10's value."}, {"quantity": "reaction energy with all the products on the surface, from the layer and the gas apart", "eV": {"r²SCAN+rVV10": -5.48, "optB88-vdW": -4.92, "rev-vdW-DF2": -4.91}, "agreement": "The slab's 3 methods with dispersion agree on the sign, and span 0.57 eV, or 10% of r²SCAN+rVV10's value."}], "states": [{"state": "the reaction's top", "energy_eV": -4.27, "lengths_Å": {"Ta127–Cl132": 3.1, "Ta127–W83": 3.23, "Cl132–W81": 2.49}, "height_of_its_Ta_above_the_undisturbed_layer's_highest_heavy_atom_Å": -2.5, "bonded_neighbours_Å": {"W81": "Cl132 2.49, 10 W at 2.65 to 3.23", "W83": "Cl128 2.58, 10 W at 2.73 to 3.21, Ta127 3.23", "Ta127": "Cl131 2.39, Cl128 2.40, Cl130 2.43, Cl129 2.52, W84 2.63, W80 2.73, W83 3.23", "Cl132": "W81 2.49, W64 2.56"}, "bader_charges_e": {"W81": 0.19, "W83": 0.17, "Ta127": 1.65, "Cl132": -0.66}, "work_function_eV": 3.79, "dipole_e_Å": 1.04}, {"state": "the products on the surface", "energy_eV": -5.48, "lengths_Å": {"Ta127–Cl132": 5.03, "Ta127–W83": 3.36, "Cl132–W81": 3.53}, "height_of_its_Ta_above_the_undisturbed_layer's_highest_heavy_atom_Å": -2.5, "bonded_neighbours_Å": {"W81": "Cl131 2.61, 10 W at 2.67 to 3.23, Ta127 3.48", "W83": "Cl128 2.55, 10 W at 2.75 to 3.20, Ta127 3.36", "Ta127": "Cl130 2.35, Cl129 2.46, Cl131 2.47, Cl128 2.48, W80 2.57, W84 2.91, W83 3.36, W81 3.48", "Cl132": "W65 2.48, W64 2.60, W82 2.61"}, "bader_charges_e": {"W81": 0.21, "W83": 0.21, "Ta127": 1.54, "Cl132": -0.66}, "work_function_eV": 3.56, "dipole_e_Å": 1.22}], "positions_Å": {"the reaction's top": "W64 2.30 3.89 12.64; W68 5.08 2.21 12.65; W80 0.01 0.03 12.75; W81 -0.21 2.67 12.71; W83 2.71 -1.64 12.76; W84 2.61 1.08 12.62; Ta127 1.56 0.45 14.95; Cl128 2.78 -1.59 15.34; Cl129 3.77 1.68 14.89; Cl130 -0.50 -0.81 15.18; Cl131 1.26 1.25 17.18; Cl132 0.93 3.48 14.77"}}], "not_searched": ["No further reaction was searched, since in the learned potential the precursor reacts freely with the face itself."], "note_on_the_rates": "The bound precursor hardly leaves at these temperatures, so its metal is taken up however slowly it then reacts.", "rates": {"celsius": [250, 400, 550], "gas_pressure_Pa": 10, "log10_collisions_with_a_site_per_second": [4.1, 4.0, 4.0], "the_whole_molecule": {"vibrations": "estimated", "entropy_of_adsorption_J_per_mol_K_at_400_C_and_1_bar": -192, "desorption": {"log10_prefactor_per_second_at_400_C": 17.8, "arrhenius_activation_energy_eV_at_400_C": {"r²SCAN+rVV10": 5.01, "rev-vdW-DF2": 4.51, "optB88-vdW": 4.48}, "log10_rate_constant_per_second": {"r²SCAN+rVV10": [-30.5, -19.7, -12.9], "rev-vdW-DF2": [-25.7, -15.9, -9.8], "optB88-vdW": [-25.3, -15.7, -9.6], "spread": [5.2, 4.0, 3.3]}}, "log10_share_of_sites_taken_if_it_did_not_react": {"r²SCAN+rVV10": [0.0, 0.0, 0.0], "rev-vdW-DF2": [0.0, 0.0, 0.0], "optB88-vdW": [0.0, 0.0, 0.0], "spread": [0.0, 0.0, 0.0]}}, "reactions": [{"equation": "TaCl₅ → TaCl₄* + Cl*", "note": "By r²SCAN+rVV10 at 250 °C its product mostly falls back, so its rate rests on the assumed further step, and would be higher if that is quicker, as when its parts move apart on the metal or one of them desorbs.", "vibrations": "from the clean face and estimated", "over_its_transition_state_from_the_bound_molecule": {"log10_prefactor_per_second_at_400_C": 13.2, "arrhenius_activation_energy_eV_at_400_C": {"r²SCAN+rVV10": 0.94, "rev-vdW-DF2": 0.89, "optB88-vdW": 0.87}, "log10_rate_constant_per_second": {"r²SCAN+rVV10": [4.2, 6.2, 7.5], "rev-vdW-DF2": [4.7, 6.6, 7.8], "optB88-vdW": [4.9, 6.7, 7.9], "spread": [0.7, 0.5, 0.4]}}, "log10_reverse_rate_constant_per_second": {"r²SCAN+rVV10": [1.0, 3.7, 5.5], "rev-vdW-DF2": [2.2, 4.6, 6.2], "optB88-vdW": [2.0, 4.5, 6.1], "spread": [1.2, 0.9, 0.7]}, "log10_rate_of_first_reaching_its_product_per_site_per_second": {"r²SCAN+rVV10": [3.8, 4.0, 4.0], "rev-vdW-DF2": [4.0, 4.0, 4.0], "optB88-vdW": [4.0, 4.0, 4.0], "spread": [0.2, 0.0, 0.0]}, "log10_rate_per_site_per_second": {"r²SCAN+rVV10": [3.1, 2.4, 2.0], "rev-vdW-DF2": [2.5, 1.9, 1.6], "optB88-vdW": [2.9, 2.3, 1.9], "spread": [0.6, 0.5, 0.4]}}]}}, "run_times": ["annealing of the layer with the learned potential PET-MAD and D3(BJ), 2 runs (126 to 147 atoms): 424 to 437 s each on 16 vCPUs (AMD EPYC).", "search for the precursor's poses on the layer with the learned potential PET-MAD and D3(BJ), 2 runs (132 to 153 atoms): 579 to 681 s each on 16 vCPUs (AMD EPYC).", "search for the precursor's reaction in the layer with the learned potential PET-MAD and D3(BJ), 4 runs (132 to 153 atoms): 2,161 to 3,904 s each on 16 vCPUs (AMD EPYC).", "r²SCAN+rVV10 relaxation of a molecule in the DFT code, with the learned potential PET-MAD choosing the steps (6 atoms): 21 s on 8 vCPUs (AMD EPYC).", "r²SCAN+rVV10 single point of a molecule in the DFT code, with a search for lower electronic states (6 atoms): 31 s on 8 vCPUs (AMD EPYC).", "r²SCAN+rVV10 relaxation, with the learned potential PET-MAD choosing the steps, 12 runs (126 to 153 atoms): 56 to 990 s each on 16 vCPUs (AMD EPYC, Intel Xeon).", "anneals by molecular dynamics, and relaxations with a learned potential, and not DFT, 5 runs (132 to 153 atoms): 131 to 192 s each on one shared H100.", "r²SCAN+rVV10 single point, with a search for lower electronic states, 14 runs (126 to 153 atoms): 612 to 4,527 s each on 16 vCPUs (AMD EPYC, Intel Xeon).", "r²SCAN+rVV10 relaxation, with the learned potential PET-MAD choosing the steps (153 atoms): 619 s on 32 vCPUs (AMD EPYC).", "r²SCAN+rVV10 single point, with a search for lower electronic states, 3 runs (153 atoms): 547 to 1,114 s each on 32 vCPUs (AMD EPYC, Intel Xeon).", "r²SCAN+rVV10 held relaxation, with the learned potential PET-MAD choosing the steps, 2 runs (153 atoms): 327 to 512 s each on 16 vCPUs (AMD EPYC, Intel Xeon).", "r²SCAN+rVV10 held relaxation, with the learned potential PET-MAD choosing the steps (153 atoms): 644 s on 32 vCPUs (AMD EPYC).", "r²SCAN+rVV10 search for a saddle in the DFT code, with the learned potential PET-MAD choosing the steps, 5 runs (132 to 153 atoms): 272 to 2,738 s each on 16 vCPUs (AMD EPYC, Intel Xeon).", "r²SCAN+rVV10 search for a saddle in the DFT code, with the learned potential PET-MAD choosing the steps (153 atoms): 3,231 s on 32 vCPUs (AMD EPYC).", "rev-vdW-DF2 single point, with a search for lower electronic states, 10 runs (126 to 153 atoms): 437 to 1,975 s each on 16 vCPUs (AMD EPYC, Intel Xeon).", "optB88-vdW single point, with a search for lower electronic states, 10 runs (126 to 153 atoms): 429 to 1,959 s each on 16 vCPUs (AMD EPYC, Intel Xeon).", "rev-vdW-DF2 single point of a molecule in the DFT code, with a search for lower electronic states (6 atoms): 30 s on 8 vCPUs (Intel Xeon).", "optB88-vdW single point of a molecule in the DFT code, with a search for lower electronic states (6 atoms): 28 s on 8 vCPUs (Intel Xeon).", "rev-vdW-DF2 single point, with a search for lower electronic states, 4 runs (153 atoms): 254 to 784 s each on 32 vCPUs (AMD EPYC, Intel Xeon).", "optB88-vdW single point, with a search for lower electronic states, 4 runs (153 atoms): 299 to 1,324 s each on 32 vCPUs (AMD EPYC, Intel Xeon)."]}